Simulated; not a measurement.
{"formula": "TiNbTe4", "space_group": "P2/m", "property": "relaxed structure and formation energy", "method": {"name": "r²SCAN+rVV10", "program": "dft", "known_error": "On layered crystals in our tests, it missed measured formation enthalpies by 0.08 eV per atom and volumes by 1.9% on average. Its competing phases and elements may have used any of our builds. Put on one zero, their energies agreed within 0.13 meV per atom in nine of ten, but about one magnetic run in fifty ended in another state."}, "notes": ["A learned potential took the relaxation's first steps, and DFT finished it. No distortion of lower symmetry was looked for, except any that an order of spins or orbitals brings, so the crystal may be unstable against one.", "The values with spin–orbit coupling rest on a further run, with no atom moved. All the others leave it out.", "The hull is built from a list of measured and predicted phases of these elements, in the same method. Most of those were relaxed by a learned potential and then loosely by DFT, which in a few left the potential's cell as it was.", "In our tests the cohesive energies of 22 transition metals missed by 0.4 eV per atom on average, and a compound carries its elements' errors in proportion.", "The states at the Fermi level are averaged over about 0.1 eV.", "A label such as Te1 counts that element's sites, in the structure's order.", "The formation energy is relative to ω-Ti (lower in r²SCAN+rVV10 than its usual form), bcc Nb and trigonal Te."], "structure": {"cell": {"a": 6.474, "b": 3.734, "c": 6.759, "beta": 89.93}, "sites": [["Ti", "1a", 0, 0, 0], ["Nb", "1e", 0.5, 0.5, 0], ["Te", "2m", 0.3297, 0, 0.7376], ["Te", "2n", 0.1627, 0.5, 0.2579]], "relaxed_in": "r²SCAN+rVV10", "before_relaxation": {"source": "a calculated one from the Alexandria database", "space_group": "P2/m", "cell": {"a": 6.446, "b": 3.721, "c": 7.022, "beta": 90.12}, "sites": [["Ti", "1a", 0, 0, 0], ["Nb", "1e", 0.5, 0.5, 0], ["Te", "2m", 0.3285, 0, 0.7428], ["Te", "2n", 0.1631, 0.5, 0.2533]]}}, "values": {"formation_energy_eV_per_atom": -0.662, "energy_above_hull_meV_per_atom": 26, "cohesive_energy_eV_per_atom": 4.28, "band_gap_eV": 0.0, "states_at_fermi_level_per_eV_per_atom": 0.59, "unenhanced_sommerfeld_coefficient_mJ_per_K2_per_mol_of_atoms": 1.38, "density_g_per_cm3": 6.62, "volume_Å3_per_atom": 27.23, "magnetic_order": "none", "formation_energy_with_spin_orbit_eV_per_atom": -0.658, "band_gap_with_spin_orbit_eV": 0.0, "states_at_fermi_level_with_spin_orbit_per_eV_per_atom": 0.6, "dimensions_of_bonding": 2, "is_polar": false, "nearest_neighbours_Å": {"Ti–Te": 2.76, "Nb–Te": 2.79}, "neighbours": {"Ti": "6 Te (4 at 2.76 and 2 at 2.77 Å) [TiTe₆ octahedron, angles 84 to 96°]", "Nb": "6 Te (2 at 2.79 and 4 at 2.80 Å) [NbTe₆ octahedron, angles 84 to 96°]", "Te1": "1 Ti at 2.77 Å and 2 Nb at 2.80 Å", "Te2": "2 Ti at 2.76 Å and 1 Nb at 2.79 Å"}, "shortest_distances_of_other_pairs_Å": {"Ti–Ti": 3.73, "Nb–Nb": 3.73, "Ti–Nb": 3.74}, "lowest_mixture_of_other_formulas": [{"formula": "NbTe2", "space_group": "C2/m", "share_of_atoms": 0.5, "formation_energy_eV_per_atom": -0.547, "structure_is_from": "the Materials Project"}, {"formula": "TiTe2", "space_group": "P-3m1", "share_of_atoms": 0.5, "formation_energy_eV_per_atom": -0.83, "structure_is_from": "the Materials Project"}], "energy_above_that_mixture_meV_per_atom": 26}, "notes_on_the_results": {"notes": ["Through its 6 Te, Ti shares edges with 2 Ti and 4 Nb. Through its 6 Te, Nb shares edges with 4 Ti and 2 Nb.", "The strongest bonds, judged by their lengths, form layers, and the shortest contact between those is Te–Te at 3.89 Å.", "Another structure of this formula, one built by analogy in space group C2/m, lies 1 meV per atom above the crystal, which counts as a tie, and has nearly the same volume.", "No lower state came from starting with parallel or opposed spins. The first, coarse run had moments, which died in the relaxation."]}, "run_times": {"relaxation_and_ground_state": ["The learned potential PET-MAD, first guess at the structure, which DFT may not use (6 atoms): 15 s on 4 vCPUs (AMD EPYC).", "r²SCAN+rVV10 single point, 5 runs (6 atoms): from 5 s (192 k-points, light settings) to 15 s (192 k-points, spin-polarised, light settings) on 4 vCPUs (AMD EPYC), summing to 51 s.", "r²SCAN+rVV10 single point, 5 runs (12 atoms, 96 k-points, spin-polarised, light settings): 9 to 14 s each on 16 vCPUs (AMD EPYC), summing to 62 s.", "r²SCAN+rVV10 relaxation, 3 runs (6 atoms): from 19 s (528 k-points, 6 steps) to 30 s (216 k-points, spin-polarised, 8 steps) on 16 vCPUs (AMD EPYC), summing to 77 s.", "r²SCAN+rVV10 single point with band energies (6 atoms, 252 k-points, bands at 362 k-points): 9 s on 16 vCPUs (AMD EPYC).", "r²SCAN+rVV10 single point with density of states (6 atoms, 108 k-points, 864-point k-mesh for the density of states): 8 s on 16 vCPUs (AMD EPYC).", "r²SCAN+rVV10+SOC single point with density of states (6 atoms, 108 k-points, 864-point k-mesh for the density of states): 23 s on 16 vCPUs (AMD EPYC).", "Together these used 52 vCPU-minutes."]}}